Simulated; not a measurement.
{"material": "amorphous SiO₂/largely crystalline HfO₂ with an oxide layer of 50% P and 50% Zr", "family": "dipole layers between amorphous silica and largely crystalline hafnia", "design": {"dopant": "Zr", "codopant": "P", "share": 50}, "added_cations_1e14_per_cm2": {"P": 3.63, "Zr": 3.63}, "method": "Learned potentials made this structure. NEP89 quenched the two films, and PET-MAD relaxed them, and then, with every mass set to 25 u, melted the middle of the stack at 5000 K, held it at 3200 K for 4.5 ps, cooled it to 1400 K in 9 ps and then to 100 K, and relaxed it. r²SCAN at 500 eV (PAW, Γ point, dipole correction) then relaxed it for up to 12 steps, towards 0.12 eV/Å. Atoms tagged 0 stayed where the potentials put them, and those tagged 2 moved as one body. The undoped stacks' and crystalline oxides' values were calculated beforehand in the DFT code, with the same PAW files. A threshold shift is the vacuum step of a blank, which is the same stack with a layer of HfO₂, less this stack's. In trials with P alone, no chain of bonds joined the silica to the hafnia in 3 of 16 cells. The shift of such a cell is that of two separate faces with the oxide between them, and not of a bonded gate stack.", "check_against_measurements": "This method missed its check: for six elements, differences between mean shifts were 0.32 V off, where 0.25 was allowed and predicting no change gives 0.44. That supports a large change's direction, and not its size. The other quantities are unchecked. No measured shift was compared for P. No measured shift was compared for Zr.", "limits": "There is no silicon channel, gate metal or fixed charge, and the layer was put at the interface by hand. The potentials have no explicit long-range electrostatics. PET-MAD's energies favour large dipoles more than r²SCAN's do, so it probably exaggerates differences between layers. The slab's free faces can set its gap. The melt's height is fixed by an assumed volume for each oxide, which the added thickness mostly repeats.", "note": "This is one small glass. Its step scatters from glass to glass by 0.6 to 1.2 V, depending on the layer, so only the mean of many is a prediction. A state's shares are as the DFT code divides it among the atoms, and another division would give other shares.", "zero_of_the_shifts": "The blank only adds HfO₂ to HfO₂, which should shift nothing, yet its vacuum step lies 0.26 ± 0.05 V from that of the stack with no layer, for an unknown cause. So the zero of these shifts is unsure by about that much, and those from the blank were mostly more negative than the measured ones.", "threshold_shift_of_all_cells_V": {"mean": -0.347, "standard_error": 0.082, "cells": 127, "mean_from_the_stack_with_no_layer": -0.082}, "r2SCAN": {"vacuum_step_hafnia_less_silica_eV": -1.976, "slab_gap_eV": 4.462, "highest_filled_state_shares": {"O": 0.96, "Si": 0.0, "Hf": 0.03, "P": 0.01, "Zr": 0.01}, "lowest_empty_state_shares": {"O": 0.39, "Si": 0.0, "Hf": 0.61, "P": 0.0, "Zr": 0.0}, "threshold_shift_V": 0.383, "largest_force_left_eV_per_angstrom": 0.071, "dopants": {"P": {"effective_coordination_number": 3.94, "oxygen_bond_angstrom": 1.541, "share_of_its_oxygens_on_Si": 0.0, "share_of_its_oxygens_on_Hf": 0.47}, "Zr": {"effective_coordination_number": 5.16, "oxygen_bond_angstrom": 2.076, "share_of_its_oxygens_on_Si": 0.05, "share_of_its_oxygens_on_Hf": 0.5}}, "Si_O_Si_bridges": 48, "oxygens_on_one_Si": 0, "O_O_bonds": 0}, "structure_from_the_learned_potentials": {"cell_angstrom": [10.5, 10.5, 30.0], "elements": "O O O Si O O Si O O Si Si Si O O Si Si O Si O Si O Si Si Si O O Si O Si O O O Si Si O O Si O O Si O O Si O O O O O O O O O O Si O Si Si O O Si O O O O O O O O Si O O O O O O O Hf Hf Hf Hf Hf Hf O Hf O Hf O O O O Hf O Hf O O O Hf O O Hf O O O O O O Hf Hf O O O O Hf Hf O O O O O O O O O O Hf O O O O O Hf Hf Hf Hf O Hf O Hf O O O O O Hf O P O O O P O P O O O Zr O O O O O O Zr P O Zr Zr O O O", "tags": "10010000100000111011110111110010001010000100001011110011000110000111010121122221211111121222112222112211111121212121211121222121221122221212122111111111111111111111111111", "positions_angstrom": [[1.152, 10.081, 12.726], [1.394, 6.51, 7.528], [8.62, 4.161, 5.27], [0.612, 6.353, 10.99], [8.257, 10.079, 8.81], [5.277, 7.773, 5.742], [3.845, 8.242, 6.31], [9.301, 0.424, 6.709], [5.001, 8.313, 10.3], [4.896, 7.31, 9.021], [1.675, 0.043, 8.896], [8.517, 4.153, 8.398], [9.757, 8.275, 7.442], [2.667, 0.768, 7.859], [8.41, 10.062, 10.402], [7.034, 2.315, 11.165], [5.682, 2.175, 12.06], [6.628, 7.547, 6.596], [4.42, 5.886, 9.689], [2.56, 10.483, 11.975], [4.043, 2.13, 9.997], [7.668, 7.896, 12.254], [4.367, 3.67, 6.313], [4.742, 8.189, 11.924], [9.94, 9.812, 10.895], [10.08, 5.228, 11.541], [8.49, 5.008, 11.309], [0.768, 7.632, 11.979], [2.022, 5.938, 6.145], [6.277, 7.185, 8.163], [7.664, 8.712, 10.862], [3.202, 4.806, 6.179], [3.911, 0.792, 6.848], [8.727, 9.536, 7.36], [6.531, 2.622, 9.636], [3.847, 7.892, 7.914], [10.494, 9.036, 12.217], [3.892, 2.138, 5.89], [4.679, 3.568, 7.902], [0.535, 7.675, 8.248], [0.061, 2.708, 6.439], [7.933, 3.542, 11.772], [7.195, 4.681, 5.941], [7.486, 8.92, 6.528], [1.434, 8.998, 8.492], [0.747, 5.16, 5.428], [9.237, 8.668, 16.106], [3.81, 9.864, 6.067], [0.026, 6.996, 9.623], [7.852, 0.913, 11.113], [6.151, 8.219, 12.791], [3.115, 1.483, 12.342], [7.202, 4.192, 7.479], [10.064, 4.243, 6.09], [7.756, 6.292, 11.987], [3.621, 5.565, 11.092], [5.148, 2.332, 8.831], [7.341, 6.294, 5.879], [0.371, 0.977, 8.695], [4.147, 2.482, 11.58], [2.248, 0.0, 10.389], [2.702, 7.331, 5.556], [9.688, 4.899, 7.541], [8.979, 2.593, 8.515], [5.714, 4.137, 5.463], [2.041, 5.666, 10.775], [3.876, 4.086, 11.717], [8.235, 4.997, 9.718], [9.943, 1.676, 7.563], [4.058, 6.721, 12.15], [5.21, 1.019, 7.844], [3.735, 9.399, 12.324], [9.971, 0.904, 24.73], [2.934, 9.675, 20.93], [9.957, 9.701, 21.134], [1.222, 3.297, 22.714], [2.974, 4.714, 23.195], [1.222, 2.051, 24.302], [8.228, 7.296, 24.305], [8.214, 3.251, 20.527], [6.474, 4.715, 23.194], [1.096, 3.194, 20.649], [4.51, 9.511, 18.75], [10.161, 5.756, 19.083], [7.991, 0.953, 16.577], [7.725, 5.43, 16.632], [4.665, 6.998, 18.864], [8.233, 8.545, 22.722], [7.286, 7.045, 17.966], [1.224, 5.824, 22.914], [9.975, 9.96, 23.208], [1.225, 8.546, 22.721], [1.277, 8.29, 20.561], [1.374, 6.917, 19.079], [9.978, 8.592, 24.684], [2.973, 8.594, 24.678], [8.223, 2.049, 24.3], [2.972, 3.347, 24.67], [2.694, 8.952, 17.055], [6.394, 5.812, 19.417], [9.972, 3.345, 24.675], [4.723, 0.576, 22.911], [3.083, 7.115, 20.85], [5.93, 4.148, 16.806], [8.454, 9.785, 18.998], [2.929, 4.238, 21.052], [4.698, 8.503, 20.531], [8.103, 8.599, 20.648], [4.725, 5.828, 22.907], [4.107, 4.578, 14.973], [6.471, 3.346, 24.666], [6.619, 4.534, 21.114], [2.971, 9.962, 23.204], [10.089, 0.517, 19.584], [2.978, 6.152, 24.723], [1.278, 4.492, 19.156], [8.225, 0.572, 22.915], [3.879, 1.665, 19.662], [1.55, 6.746, 16.396], [6.689, 2.076, 20.275], [2.973, 0.906, 24.726], [9.792, 1.98, 20.933], [1.221, 0.574, 22.917], [4.721, 3.302, 22.711], [6.473, 9.963, 23.203], [9.993, 4.542, 20.967], [6.475, 6.152, 24.722], [10.316, 1.599, 16.216], [8.229, 3.297, 22.713], [8.226, 5.825, 22.911], [4.682, 8.123, 17.053], [4.955, 2.959, 20.601], [4.722, 2.052, 24.296], [4.726, 7.298, 24.301], [9.974, 6.15, 24.727], [9.975, 4.712, 23.199], [9.676, 7.281, 20.302], [1.225, 7.297, 24.306], [6.404, 9.694, 21.102], [6.476, 8.594, 24.675], [1.332, 1.579, 19.527], [4.724, 8.55, 22.719], [6.471, 0.905, 24.724], [3.025, 5.626, 19.416], [8.547, 3.451, 16.366], [1.295, 2.233, 16.241], [9.189, 2.116, 18.423], [6.037, 9.241, 16.324], [8.151, 4.734, 18.991], [2.193, 8.07, 15.855], [3.565, 7.701, 15.276], [4.78, 5.016, 16.279], [8.265, 6.195, 14.968], [1.124, 3.607, 16.906], [9.678, 5.975, 17.128], [10.088, 6.988, 15.299], [5.547, 6.37, 16.166], [6.529, 7.261, 20.715], [1.806, 2.628, 14.865], [3.518, 5.188, 17.203], [1.042, 9.65, 19.079], [9.084, 8.472, 13.027], [2.043, 4.749, 15.423], [8.932, 2.101, 16.889], [1.121, 8.611, 14.948], [7.833, 9.416, 17.067], [2.828, 0.254, 18.752], [2.174, 1.237, 16.978], [0.708, 5.538, 14.322], [4.818, 4.508, 19.349]]}, "structure_after_r2SCAN": {"cell_angstrom": [10.5, 10.5, 30.0], "elements": "O O O Si O O Si O O Si Si Si O O Si Si O Si O Si O Si Si Si O O Si O Si O O O Si Si O O Si O O Si O O Si O O O O O O O O O O Si O Si Si O O Si O O O O O O O O Si O O O O O O O Hf Hf Hf Hf Hf Hf O Hf O Hf O O O O Hf O Hf O O O Hf O O Hf O O O O O O Hf Hf O O O O Hf Hf O O O O O O O O O O Hf O O O O O Hf Hf Hf Hf O Hf O Hf O O O O O Hf O P O O O P O P O O O Zr O O O O O O Zr P O Zr Zr O O O", "tags": "10010000100000111011110111110010001010000100001011110011000110000111010121122221211111121222112222112211111121212121211121222121221122221212122111111111111111111111111111", "positions_angstrom": [[1.172, 10.052, 12.741], [1.394, 6.51, 7.528], [8.62, 4.161, 5.27], [0.575, 6.361, 11.004], [8.257, 10.079, 8.81], [5.277, 7.773, 5.742], [3.845, 8.242, 6.31], [9.301, 0.424, 6.709], [4.984, 8.334, 10.281], [4.896, 7.31, 9.021], [1.675, 0.043, 8.896], [8.517, 4.153, 8.398], [9.757, 8.275, 7.442], [2.667, 0.768, 7.859], [8.377, 10.016, 10.408], [7.007, 2.278, 11.168], [5.653, 2.182, 12.067], [6.628, 7.547, 6.596], [4.403, 5.898, 9.693], [2.546, 10.5, 11.972], [4.037, 2.131, 9.994], [7.603, 7.843, 12.215], [4.367, 3.67, 6.313], [4.706, 8.21, 11.893], [9.881, 9.814, 10.997], [10.065, 5.204, 11.53], [8.477, 4.967, 11.311], [0.687, 7.619, 12.027], [2.022, 5.938, 6.145], [6.277, 7.185, 8.163], [7.68, 8.615, 10.805], [3.202, 4.806, 6.179], [3.911, 0.792, 6.848], [8.727, 9.536, 7.36], [6.528, 2.613, 9.64], [3.847, 7.892, 7.914], [10.456, 9.033, 12.304], [3.892, 2.138, 5.89], [4.679, 3.568, 7.902], [0.535, 7.675, 8.248], [0.061, 2.708, 6.439], [7.939, 3.49, 11.762], [7.195, 4.681, 5.941], [7.486, 8.92, 6.528], [1.434, 8.998, 8.492], [0.747, 5.16, 5.428], [8.221, 9.192, 16.104], [3.81, 9.864, 6.067], [0.024, 7.01, 9.63], [7.756, 0.838, 11.123], [6.113, 8.235, 12.743], [3.078, 1.509, 12.345], [7.202, 4.192, 7.479], [10.064, 4.243, 6.09], [7.714, 6.234, 12.003], [3.6, 5.579, 11.089], [5.148, 2.332, 8.831], [7.341, 6.294, 5.879], [0.371, 0.977, 8.695], [4.125, 2.494, 11.573], [2.231, 0.007, 10.392], [2.702, 7.331, 5.556], [9.688, 4.899, 7.541], [8.979, 2.593, 8.515], [5.714, 4.137, 5.463], [2.015, 5.688, 10.811], [3.873, 4.101, 11.701], [8.222, 4.988, 9.722], [9.943, 1.676, 7.563], [4.025, 6.748, 12.139], [5.21, 1.019, 7.844], [3.734, 9.433, 12.31], [8.951, 1.598, 24.846], [1.927, 10.37, 21.054], [8.939, 10.4, 21.255], [0.202, 3.992, 22.83], [1.954, 5.409, 23.311], [0.201, 2.746, 24.418], [7.207, 7.991, 24.421], [7.191, 3.948, 20.656], [5.453, 5.41, 23.31], [0.077, 3.882, 20.763], [3.469, 10.166, 18.86], [9.154, 6.437, 19.202], [7.084, 1.458, 16.638], [6.816, 6.002, 16.707], [3.671, 7.676, 18.972], [7.213, 9.24, 22.838], [6.36, 7.733, 18.058], [0.203, 6.519, 23.03], [8.954, 10.655, 23.324], [0.205, 9.241, 22.837], [0.249, 8.972, 20.669], [0.36, 7.6, 19.185], [8.957, 9.287, 24.8], [1.953, 9.289, 24.794], [7.203, 2.744, 24.416], [1.951, 4.042, 24.786], [1.672, 9.573, 17.098], [5.395, 6.488, 19.484], [8.952, 4.04, 24.791], [3.702, 1.271, 23.027], [2.072, 7.805, 20.955], [4.965, 4.835, 17.057], [7.492, 10.398, 19.083], [1.9, 4.937, 21.17], [3.695, 9.184, 20.642], [7.099, 9.28, 20.759], [3.704, 6.523, 23.022], [3.218, 5.164, 15.136], [5.45, 4.04, 24.782], [5.603, 5.246, 21.224], [1.951, 10.657, 23.32], [9.077, 1.193, 19.687], [1.958, 6.846, 24.839], [0.257, 5.164, 19.259], [7.205, 1.267, 23.031], [2.866, 2.365, 19.82], [0.543, 7.36, 16.478], [5.672, 2.776, 20.407], [1.952, 1.601, 24.842], [8.762, 2.675, 21.018], [0.2, 1.269, 23.033], [3.7, 3.997, 22.827], [5.452, 10.658, 23.319], [8.979, 5.235, 21.09], [5.454, 6.847, 24.838], [9.375, 2.22, 16.271], [7.208, 3.992, 22.829], [7.205, 6.52, 23.027], [3.663, 8.768, 17.149], [3.944, 3.666, 20.73], [3.701, 2.747, 24.412], [3.706, 7.993, 24.417], [8.953, 6.845, 24.843], [8.954, 5.406, 23.315], [8.687, 7.969, 20.439], [0.204, 7.992, 24.422], [5.393, 10.373, 21.209], [5.455, 9.289, 24.791], [0.329, 2.246, 19.688], [3.704, 9.245, 22.835], [5.45, 1.6, 24.84], [2.01, 6.314, 19.53], [7.526, 3.994, 16.425], [0.349, 2.842, 16.345], [8.22, 2.713, 18.469], [5.03, 9.885, 16.473], [7.16, 5.397, 19.101], [1.215, 8.662, 15.92], [2.583, 8.262, 15.362], [3.84, 5.674, 16.437], [7.351, 6.685, 15.016], [0.183, 4.215, 17.012], [8.709, 6.561, 17.232], [9.155, 7.556, 15.319], [4.598, 7.022, 16.292], [5.534, 7.938, 20.787], [0.912, 3.216, 14.986], [2.55, 5.879, 17.316], [0.037, 10.323, 19.193], [8.962, 8.446, 13.071], [1.13, 5.339, 15.537], [7.96, 2.65, 16.939], [0.167, 9.171, 14.961], [6.858, 9.894, 17.17], [1.835, 0.942, 18.915], [1.201, 1.852, 17.12], [-0.223, 6.049, 14.427], [3.797, 5.201, 19.481]]}, "run_times": ["melt and quench of 2 cells with the learned potential PET-MAD, 64 runs (170 atoms): 2,089 to 5,265 s each on 4 vCPUs (AMD EPYC, Intel Xeon).", "r²SCAN relaxation, 128 runs (170 atoms): 126 to 1,198 s each on 16 vCPUs (AMD EPYC, Intel Xeon).", "HSE06 single point, 4 runs (170 atoms): 763 to 935 s each on 16 vCPUs (Intel Xeon)."]}